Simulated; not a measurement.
{"formula": "Ca2LaRh", "space_group": "Pnma", "property": "plasma frequency and Fermi velocity", "method": {"name": "r²SCAN", "program": "The DFT code and BoltzTraP2 26.3.1", "known_error": "In our tests on 28 metals, its plasma frequencies missed the measured ones by 13% in the median and were mostly too high, most of all in the magnets Fe and FeSn, at 1.7 and 2.6 times the measured."}, "notes": ["BoltzTraP2 interpolated the bands from 1323 irreducible k-points. The sums over the Fermi surface are at 300 K, without spin–orbit coupling. The plasma frequency is Drude's, unscreened. All electrons are taken to have one mean free path λ, which isn't calculated. Correlations that make electrons heavier are left out."], "caution": "The crystal's structure or ground state is in some doubt; see the notes after the results.", "structure": {"cell": {"a": 7.493, "b": 10.015, "c": 6.693}, "sites": [["Ca", "8d", 0.1685, 0.0711, 0.1718], ["La", "4c", 0.059, 0.25, 0.6535], ["Rh", "4c", 0.3671, 0.25, 0.494]], "relaxed_in": "r²SCAN", "starting_structure": "a calculated one from the Alexandria database"}, "values": {"plasma_frequency_eV": 1.66, "rms_fermi_velocity_1e5_m_per_s": 2.53, "resistivity_times_mean_free_path_1e-16_ohm_m2": 47.4, "lowest_plasma_frequency_eV": 1.58, "highest_plasma_frequency_eV": 1.81, "resistivity_times_mean_free_path_along_best_axis_1e-16_ohm_m2": 39.9, "resistivity_times_mean_free_path_along_worst_axis_1e-16_ohm_m2": 54.2}, "ground_state": {"method": "r²SCAN", "program": "dft", "energy_above_hull_meV_per_atom": 7, "magnetic_order": "none"}, "notes_on_the_results": {"notes": ["The plasma frequency is 1.81 eV along a, 1.59 along b and 1.58 along c, with a root mean square of 1.66. On their own k-mesh, these sums have 0.52 states per eV and atom at the Fermi level.", "The resistivity times λ is 39.9 × 10⁻¹⁶ Ω m² along a, 50.4 along b and 54.2 along c, with a harmonic mean of 47.4.", "The remaining notes are on the crystal's structure and ground state.", "The crystal lies 7 meV per atom above another structure of this formula, one from Alexandria in space group Cmcm."]}, "run_times": {"this_property": ["r²SCAN single point with band energies, 10 runs (16 atoms, 96 k-points): from 21 s (bands at 39 k-points) to 63 s (bands at 662 k-points) on 16 vCPUs, summing to 7.2 min.", "BoltzTraP2, band interpolation and Boltzmann transport, 5 runs (16 atoms, 10 bands): from 2 s (84 irreducible k-points) to 14 s (1,323 irreducible k-points) on 4 vCPUs (AMD EPYC), summing to 26 s.", "Together these used 2.0 vCPU-hours."]}}